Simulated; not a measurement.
{"formula": "Be2SnGeP4", "space_group": "I-4", "property": "large polarons", "method": {"name": "r²SCAN, by Fröhlich's model and Feynman's solution of it, from the band masses, the Born charges and the vibrations at Γ", "program": "dft", "known_error": "In our tests on six simple semiconductors and halides, the electrons' coupling lay within 20% of the value that follows from measurements in five (listed by Devreese, arXiv:cond-mat/0004497) and was half of it in CuCl (whose measured phonon we took from memory), and holes, edges of d or f bands and compounds of Pb, Bi or Po weren't tested."}, "notes": ["Spin–orbit coupling is left out. Where an edge is made of the levels of Sn, other than s levels, it can change that carrier's mass severalfold, and the other values change with the mass.", "Masses are in electron masses, at the polar phonons' energy from each band edge, and α is the Fröhlich coupling. The model leaves out short-range forces, which can trap a carrier whatever its α.", "Here k is in the reciprocal vectors of the cell that is given.", "The remaining notes are on the crystal's structure and ground state.", "The gap in r²SCAN is typically 20 to 30% too narrow, by our tests."], "caution": "Some of these results are doubtful; see the notes after them.", "structure": {"cell": {"a": 5.298, "c": 10.646}, "sites": [["Be", "2a", 0, 0, 0], ["Be", "2c", 0, 0.5, 0.25], ["Sn", "2b", 0, 0, 0.5], ["Ge", "2d", 0, 0.5, 0.75], ["P", "8g", 0.2121, 0.235, 0.1302]], "relaxed_in": "r²SCAN", "starting_structure": "a calculated one from the Open Quantum Materials Database"}, "values": {"electron_frohlich_coupling": 0.164, "electron_polaron_binding_meV": 7.2, "electron_polaron_mass_m_e": 0.37, "hole_frohlich_coupling": 0.156, "hole_polaron_binding_meV": 6.9, "hole_polaron_mass_m_e": 0.32, "mean_longitudinal_polar_phonon_meV": 44}, "ground_state": {"method": "r²SCAN", "program": "dft", "energy_above_hull_meV_per_atom": 15, "magnetic_order": "none"}, "notes_on_the_results": {"notes": ["ε∞ is 9.74 and ε₀ is 11.3, and 1/ε∞ − 1/ε₀, as a mean over directions, is 0.0145. The longitudinal polar modes that screen most lie between 25 and 75 meV.", "Electrons, at a point near k = (0, 0, 0.8): the conductivity mass is 0.36, and α uses ⟨√m⟩² = 0.38. Summed over the polar modes, α is 0.16, and with a mean phonon of 44 meV the length √(ħ/2mω) is 15.0 Å. The polaron is bound by 7.2 meV, and its mass is 0.37.", "Holes, at Γ: the conductivity mass is 0.31, and α uses ⟨√m⟩² = 0.36, over 2 bands. Summed over the polar modes, α is 0.16, and with a mean phonon of 44 meV the length √(ħ/2mω) is 15.5 Å. The polaron is bound by 6.9 meV, and its mass is 0.32. By direction and band, the masses run from about 0.12 to 1.6 or more, so one mass stands for them only roughly.", "With so narrow a calculated gap, ε∞ and a light band's mass can be far off, and the polarons' values with them."]}, "run_times": {"this_property": ["r²SCAN DFPT Γ-point phonons, permittivity and Born charges with their ground state (8 atoms, 144 k-points, further k-points of its own for the field's response): 26 s on 16 vCPUs (AMD EPYC).", "r²SCAN single point with band energies, 2 runs (8 atoms, 75 k-points): 14 s (bands at 98 k-points) and 16 s (bands at 49 k-points) on 4 vCPUs (AMD EPYC).", "Together these used 8.9 vCPU-minutes."]}}